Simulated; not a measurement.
{"step": "Rh(acac)3* → Rh(CH3C(O)CHC(CH2)O)(acac)2* + H*", "covered_by": "acac*, 2 in the cell, or 1.1 a nm²", "abbreviations": {"acac": "acetylacetonate, C5H7O2"}, "face": "Rh(211)", "about": "Part of a network of reactions for the thermal atomic layer deposition of Rh on itself. The slab was cut from the crystal at rev-vdW-DF2's lattice (a = 3.811 Å), and is 8.4 Å thick, with its lowest 50% of atoms held. It has (111) terraces three atoms wide, between (100) steps. In rev-vdW-DF2's tests of this slab with Cl, CO and an adatom, a finer k-mesh than the energies' moved an energy of adsorption by up to 0.02 eV (1.3%), a wider cell (where the site was the same) by 0.006 eV (0.4%), and more held layers by 0.03 eV (1.7%), where the percentages are of those energies' mean size. The clean slab has no moment in rev-vdW-DF2, but r²SCAN+rVV10 has a magnetic state that is 2 meV an atom lower, which isn't used.", "method": "Plane-wave PAW DFT in our DFT code. rev-vdW-DF2 made the structures and vibrations, from starts that learned potentials proposed, and r²SCAN+rVV10, optB88-vdW and RPBE are single points on those structures. optB88-vdW is close kin to rev-vdW-DF2, so their agreement shows little. RPBE has no dispersion, so it binds large fragments too weakly, to the slab and to each other. A star marks what is adsorbed. Energies are electronic, with no zero-point energy unless they say so. PET-MAD ran with D3 dispersion. The slab is Rh120, with its lowest 60 atoms held, in a cell of 1.78 nm² by 30 Å, with a dipole correction. Its k-mesh is 2×2 shifted for structures and 2×2 shifted for energies, which are extrapolated from a Gaussian smearing of 0.2 eV. Each energy had a search for lower electronic states. rev-vdW-DF2's also tested for a magnet, and the other methods have spin only where it found one. In a bond or a structure the slab's atoms are marked (s) and the layer's (l), and z is from the slab's highest atom under the layer alone. Atoms count as bonded within 1.22 times the sum of their covalent radii plus 0.1 Å, and hollows of different stacking aren't told apart. Wavenumbers are with the slab held still, so by the reduced mass the stretch of a bond to one of its atoms is too low, by up to about half where that atom is much the lighter. The layer is held still too, so the stretch of a heavy atom's bond to one of its light atoms can be several times too low. The layer's copies are spectators, and whatever the equation names is added to them. Every structure has that same count, which stay whole on the slab but are arranged anew, and its energy is taken against the layer alone, as its own search arranged it, which needn't be the lowest way. What is added can squeeze the spectators into the rest of a small cell, which can cost more than on a wide face at this coverage. Only a metal atom that is added, bare or in a complex, may bond to spectators, and not if one of its ligands is their like. Any other bond to one counts as another species, and so as another step. Whether such a layer would form, or last at a process's temperature, isn't tested here. Each reactant and product is at its lowest found, in a cell of its own with the whole layer. But Rh(acac)3* was sought by landing the free molecule, so a lower form may lie behind a barrier. A path may pass through such a form, and the values still count from the given one.", "the_layer_alone_in_rev-vdW-DF2": {"copies_by_their_bonds": {"C to 1 Rh (×2); O to 1 Rh (×2)": 2}}, "search": "The learned potential PET-MAD began 18 scans and 40 guesses with the bonds half made, tried tops in 64 further arrangements of the spectators, and refined the lowest. DFT tried 2 of its lowest paths, and a lower one may exist. Moves between sites, of the spectators too, are taken to be faster than the step.", "known_errors": ["Against 15 barriers of small molecules on Ru, Rh, Ir and NiAl, derived from measurements (three are those of functionals that match molecular beams, one of them RPBE), the mean absolute error was 0.41 eV (46% of the mean size) in rev-vdW-DF2, 0.50 (55%) in r²SCAN+rVV10, 0.35 (39%) in optB88-vdW and 0.16 (18%) in RPBE. On average rev-vdW-DF2 put the 7 from the gas 0.56 eV (77%) too low, the 5 splittings on the surface 0.29 eV (31%) too low and the 3 recombinations 0.28 eV (22%) too high. In rev-vdW-DF2, 29 differences between them of over 0.2 eV (0.87 on average) were 58% off, and 86% had the right sign. So rev-vdW-DF2 missed our pass mark (0.2 eV and 25%, with differences under 50% off and 85% right in sign). RPBE met it. Trends between faces are barely tested. No measured case had a halogen, a precursor or a large ligand, or was on Mo or a silicide.", "In all 26 whole reactions that were checked against tabulated enthalpies (of metal halides, carbonyls and RuO₄), all four methods put the way from the gaseous precursor to the film too far uphill, by a mean 1.6 to 1.9 eV a molecule (47% to 57% of the mean size). Their spread doesn't show this error, and how it's shared among the steps is unknown.", "That check is of clean faces. Among spectators only two values were checked, water's binding among O on Ru and CO's barrier to burning among O on Rh (with 0.44 of a layer, against the measured 0.5), and the mean absolute error was 0.18 eV (20% of the mean size) in rev-vdW-DF2, 0.33 (37%) in r²SCAN+rVV10, 0.18 (21%) in optB88-vdW and 0.27 (30%) in RPBE. These are too few for a pass.", "A lower arrangement may exist. A fragment that is no step's reactant has seldom had such a start.", "Of 161 random states and tops on covered faces, a search twice as long from another seed found one lower by over 0.1 eV for 29 (18%), by 1.12 eV at most, and only a higher one for 25. It found one for 1 of the 2 that had none.", "In 14 random cases with no spin in the narrower cells, VASP's r²SCAN+rVV10 gave the saddles' heights over their two ends within 0.008 eV of this program's on average (1.0% of their mean size), and 0.04 eV at worst."], "outcome": "The top is a saddle that was converged on DFT's forces, with a negative curvature along its mode. DFT relaxations from its two sides gave the structures before and after it. Those could stop at 0.05 eV/Å, so either may be a shelf and no true minimum.", "top_above_the_reactants_eV": {"covered": {"rev-vdW-DF2": 0.73, "r²SCAN+rVV10": 0.46, "optB88-vdW": 1.04, "RPBE": 2.03, "range": "1.57 eV, 147% of their mean size (0.58 eV without RPBE)"}, "clean": {"rev-vdW-DF2": 0.41, "r²SCAN+rVV10": 0.23, "optB88-vdW": 0.62, "RPBE": 1.32}}, "top_above_the_free_molecule_eV": {"covered": {"rev-vdW-DF2": -1.96, "r²SCAN+rVV10": -2.84, "optB88-vdW": -1.91, "RPBE": 2.78, "range": "5.62 eV, 237% of their mean size (0.93 eV without RPBE)", "signs": "differ, but only by RPBE's"}, "clean": {"rev-vdW-DF2": -2.41, "r²SCAN+rVV10": -3.26, "optB88-vdW": -2.36, "RPBE": 1.34}}, "rise_of_the_top_from_the_clean_face_eV": {"rev-vdW-DF2": 0.46, "r²SCAN+rVV10": 0.42, "optB88-vdW": 0.44, "RPBE": 1.44, "range": "1.02 eV, 148% of their mean size (0.04 eV without RPBE)", "signs": "agree"}, "rates": {"about": "By transition-state theory, at kT/h over the highest in free energy of the top and the two sides, with no tunnelling, diffusion or count of equivalent paths. Where two fragments meet, a constant is per site, and is to be multiplied by both coverages. The adsorbate's atoms vibrate harmonically on a rigid slab, with imaginary modes and those under 50 cm⁻¹ raised to that, which understates the entropy of what is loosely bound. They leave out the layer's own vibrations and the entropy of its arrangements. The products apart have no energy here, so no rise to them is counted.", "°C": [200, 300, 400], "forward": {"rev-vdW-DF2_zero_point_change_to_the_top_eV": -0.17, "rev-vdW-DF2_prefactor_over_the_top_at_300_°C_per_s": "3.1e+11", "log10_rate_constant_per_s": {"rev-vdW-DF2": [5.6, 6.6, 7.4], "r²SCAN+rVV10": [8.4, 8.9, 9.3], "optB88-vdW": [2.3, 3.9, 5.0], "RPBE": [-8.3, -4.8, -2.4], "range": [16.7, 13.7, 11.7], "range_without_RPBE": [6.1, 5.0, 4.3]}}, "from_the_gas": {"about": "Of an ideal gas that is trapped at every collision, and then either leaves or takes this step, on 15 sites a nm². It assumes a free way to where the path begins, which may be a ready hole in the layer, so the real chance may be orders of magnitude lower.", "collisions_per_site_and_s_at_10_Pa": [4000.0, 3700.0, 3400.0], "log10_chance_per_collision_if_the_way_in_is_free": {"rev-vdW-DF2": [0.0, 0.0, 0.0], "r²SCAN+rVV10": [0.0, 0.0, 0.0], "optB88-vdW": [0.0, 0.0, 0.0], "RPBE": [-37.4, -32.6, -29.2], "range": [37.4, 32.6, 29.2], "range_without_RPBE": [0.0, 0.0, 0.0]}}}, "in_rev-vdW-DF2": {"apart": {"Rh(acac)3*": "C to 1 Rh (×4); O to 1 Rh"}, "along_the_path": {"before": {"eV_against_the_top_on_the_structures_mesh": -0.07, "parting_C16–H17_Å": 1.18, "bonded": "C to 1 Rh (×6); H to 1 Rh; O to 1 Rh (×2)"}, "top": {"eV_against_the_top_on_the_structures_mesh": 0.0, "parting_C16–H17_Å": 1.44, "bonded": "C to 1 Rh (×6); H to 2 Rh; O to 1 Rh (×2)"}, "after": {"eV_against_the_top_on_the_structures_mesh": -0.61, "parting_C16–H17_Å": 2.77, "bonded": "C to 1 Rh (×6); H to 3 Rh; O to 1 Rh (×2)"}}, "at_the_top": {"bonds_to_the_slab_Å": {"C16–Rh(s)": [2.18], "H17–Rh(s)": [1.68, 1.93], "C20–Rh(s)": [2.2], "O21–Rh(s)": [2.09], "C22–Rh(s)": [2.15], "C34–Rh(s)": [2.32], "C36–Rh(s)": [2.15], "C38–Rh(s)": [2.18], "O43–Rh(s)": [2.11]}, "own_bonds_Å": {"C2–C6": 1.51, "Rh1–O7": 2.01, "C6–O7": 1.28, "C6–C8": 1.4, "C8–C10": 1.41, "C10–C11": 1.51, "Rh1–O15": 2.0, "C10–O15": 1.28, "C16–C20": 1.51, "Rh1–O21": 2.06, "C20–O21": 1.4, "C20–C22": 1.5, "C22–C24": 1.45, "C24–C25": 1.5, "Rh1–O29": 2.03, "C24–O29": 1.27, "C30–C34": 1.51, "Rh1–O35": 2.0, "C34–O35": 1.3, "C34–C36": 1.44, "C36–C38": 1.46, "C38–C39": 1.5, "Rh1–O43": 2.02, "C38–O43": 1.35}, "bader_charge_e": -0.46, "bader_charges_e": {"Rh1": 1.4, "C2": 0.02, "C6": 0.74, "O7": -1.04, "C8": -0.05, "C10": 0.75, "C11": 0.01, "O15": -1.04, "C16": -0.15, "C20": 0.45, "O21": -0.96, "C22": -0.12, "C24": 0.8, "C25": -0.0, "O29": -1.05, "C30": -0.01, "C34": 0.67, "O35": -1.03, "C36": -0.1, "C38": 0.54, "C39": 0.02, "O43": -0.98}, "work_function_eV": {"the_layer_alone": 4.69, "with_it": 3.8}, "wavenumbers_cm-1": "657i 10 39 50 61 73 74 81 94 102 104 109 132 143 163 166 181 202 211 212 220 232 233 237 254 256 264 273 279 298 318 330 344 377 393 405 415 426 445 450 455 462 466 540 543 550 555 607 623 639 639 652 670 689 722 768 769 802 809 848 853 883 924 937 939 960 969 985 986 993 1003 1003 1007 1012 1015 1017 1059 1132 1135 1177 1189 1191 1196 1256 1284 1314 1319 1336 1342 1345 1347 1361 1366 1370 1391 1403 1407 1408 1410 1416 1419 1422 1432 1442 1455 1503 1509 1543 1684 2669 2745 2880 2899 2924 2925 2947 2952 2954 2964 2988 3003 3011 3011 3029 3035 3044 3048 3052 3106", "to_the_nearest_spectators_Å": ["H17–O(l) 2.34", "H40–O(l) 2.44"], "structure_Å": "Rh1 0.00 0.00 2.87; C2 1.61 0.82 6.73; H3 2.16 -0.12 6.89; H4 1.15 1.13 7.68; H5 2.35 1.58 6.43; C6 0.60 0.64 5.63; O7 1.10 0.20 4.54; C8 -0.75 0.95 5.87; H9 -1.00 1.31 6.87; C10 -1.82 0.80 4.97; C11 -3.23 1.09 5.43; H12 -3.25 1.84 6.23; H13 -3.67 0.16 5.83; H14 -3.84 1.42 4.58; O15 -1.74 0.41 3.76; C16 -3.14 -1.31 1.64; H17 -4.23 -0.58 1.06; H18 -3.19 -0.46 2.34; H19 -3.34 -2.25 2.18; C20 -1.81 -1.30 0.92; O21 -1.11 -0.11 1.14; C22 -1.00 -2.55 1.06; H23 -1.62 -3.44 0.81; C24 -0.34 -2.84 2.32; C25 -0.06 -4.28 2.65; H26 0.63 -4.36 3.50; H27 0.35 -4.81 1.77; H28 -1.01 -4.79 2.90; O29 -0.08 -2.00 3.23; C30 1.39 3.99 2.52; H31 1.21 4.18 3.60; H32 0.56 4.53 2.00; H33 2.37 4.41 2.24; C34 1.31 2.50 2.25; O35 0.19 1.97 2.64; C36 2.52 1.81 1.87; H37 3.43 2.42 1.88; C38 2.77 0.37 1.87; C39 4.14 -0.11 2.24; H40 4.24 -1.18 2.05; H41 4.29 0.07 3.33; H42 4.92 0.43 1.68; O43 1.77 -0.51 2.05; Rh(s) -4.43 -1.85 -0.04; Rh(s) -4.96 0.88 0.02; Rh(s) -2.19 -1.37 -1.25; Rh(s) -0.33 0.41 -0.74; Rh(s) 0.23 -2.35 -0.68; Rh(s) 1.59 2.18 -0.03; Rh(s) 2.11 -0.48 -0.03; O(l) -4.50 1.59 1.88; O(l) 3.86 -3.53 1.48"}}, "notes": ["In RPBE the reactant lies above the free molecule at this structure, so barriers and rates from that state mean little there."], "doubts": ["The barrier to getting through the layer from the gas has no estimate here, and may be what limits this step."], "run_times": ["a search for a fragment's layers with the learned potential PET-MAD (260 atoms): 11,988 s on 16 vCPUs (AMD EPYC).", "anneals by molecular dynamics, and relaxations with a learned potential, and not DFT (148 atoms): 128 s on one shared H100.", "relaxations with a learned potential, and not DFT (148 atoms): 3 s on one shared H100.", "rev-vdW-DF2 relaxation of a slab in our DFT code, 4 runs (148 atoms): 413 to 619 s each on 16 vCPUs (AMD EPYC).", "rev-vdW-DF2 single point on a slab in our DFT code, with a search for lower electronic states, 4 runs (148 to 191 atoms): 102 to 1,740 s each on 16 vCPUs (AMD EPYC, Intel Xeon).", "a search for a fragment's poses with the learned potential PET-MAD (163 atoms): 2,488 s on 16 vCPUs (AMD EPYC).", "a search for a step's saddles with the learned potential PET-MAD, 2 runs (163 to 191 atoms): 1,863 to 3,543 s each on 16 vCPUs (Intel Xeon).", "a search for a fragment's poses among spectators with the learned potential PET-MAD (191 atoms): 1,362 s on 16 vCPUs (Intel Xeon).", "rev-vdW-DF2 search for a saddle and its ends in our DFT code, with the learned potential PET-MAD choosing the steps (191 atoms): 2,246 s on 16 vCPUs (AMD EPYC).", "r²SCAN+rVV10 single point on a slab in our DFT code, with a search for lower electronic states, 2 runs (148 to 191 atoms): 749 to 1,271 s each on 16 vCPUs (Intel Xeon).", "optB88-vdW single point on a slab in our DFT code, with a search for lower electronic states, 2 runs (148 to 191 atoms): 293 to 478 s each on 16 vCPUs (Intel Xeon).", "RPBE single point on a slab in our DFT code, with a search for lower electronic states, 2 runs (148 to 191 atoms): 138 to 180 s each on 16 vCPUs (Intel Xeon).", "rev-vdW-DF2 force constants of an adsorbate by finite differences in our DFT code, 8 runs (191 atoms): 2,054 to 5,371 s each on 16 vCPUs (AMD EPYC, Intel Xeon)."]}